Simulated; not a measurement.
{"fragment": "CH3F", "formula": "CH3F", "face": "NiSi₂(111)", "about": "Part of a network of reactions for the thermal atomic layer deposition of NiSi2 on itself. The slab was cut from the crystal at rev-vdW-DF2's lattice (a = 5.437 Å), and is 10.9 Å thick, with its lowest 50% of atoms held and Si outermost. In rev-vdW-DF2 it had the lowest surface energy of 18 endings of 9 low-index faces that aren't polar, each in its smallest cell, at chemical potentials midway between those of the film's equilibria with its two neighbouring solids. In rev-vdW-DF2's tests of this slab with Cl, CO and an adatom, a finer k-mesh than the energies' moved an energy of adsorption by up to 0.02 eV (2.5%), a wider cell (where the site was the same) by 0.009 eV (1.1%), and more held layers by 0.01 eV (1.2%), where the percentages are of those energies' mean size.", "method": "Plane-wave PAW DFT. rev-vdW-DF2 made the structures and vibrations, from starts that learned potentials proposed, and r²SCAN+rVV10, optB88-vdW and RPBE are single points on those structures. optB88-vdW is close kin to rev-vdW-DF2, so their agreement shows little, and RPBE has no dispersion, so it binds large fragments too weakly. A star marks what is adsorbed. Each fragment is alone in its cell on a clean face, where a film that grows is crowded and rough. Energies are electronic, with no zero-point energy unless they say so. The slab is Ni36Si72, with its lowest 54 atoms held, in a cell of 1.15 nm² by 27.5 Å, with a dipole correction. Its k-mesh is 2×2 shifted for structures and 3×3 shifted for energies, which are extrapolated from a Gaussian smearing of 0.2 eV. Each energy had a search for lower electronic states. rev-vdW-DF2's also tested for a magnet, and the other methods have spin only where it found one. Free molecules and solids were relaxed in rev-vdW-DF2 too, in cells and meshes of their own, and each method has one cutoff for them and the slab. Atoms count as bonded within 1.22 times the sum of their covalent radii plus 0.1 Å, and hollows of different stacking aren't told apart. Wavenumbers are with the slab held still, so by the reduced mass the stretch of a bond to one of its atoms is too low, by up to about half where that atom is much the lighter.", "search": "The learned potential PET-MAD relaxed 40 starts, which were made by docking it at random sites. It then tried 16 changes to the lowest. Another learned potential relaxed 96 more starts. DFT relaxed 5 of the proposed structures.", "known_errors": ["Against 9 binding energies of H, O and small molecules on Ru, Rh and Ir, derived from measurements, the mean absolute error was 0.33 eV (29% of the mean size) in rev-vdW-DF2, 0.49 (43%) in r²SCAN+rVV10, 0.33 (29%) in optB88-vdW and 0.29 (25%) in RPBE. In rev-vdW-DF2, all of them were too strong. RPBE's error is mostly that of NH₃ and two alkanes, which it binds too weakly or not at all. In rev-vdW-DF2, 7 differences between them of over 0.2 eV (0.61 on average) were 25% off, and 100% had the right sign. So rev-vdW-DF2 missed our pass mark (0.2 eV and 25%, with differences under 50% off and 85% right in sign). Trends between faces are barely tested. No measured case had a halogen, a precursor or a large ligand, or was on Mo or a compound.", "A random 75 early fragments were searched again, about three times as hard and from another seed. In rev-vdW-DF2 that found a state over 0.1 eV lower (3% of a mean formation energy) in 6 of them, by at most 0.8 eV. The larger ones among them had had about 50 to 65 starts on PET-MAD, where later ones have 112."], "adsorption_energy_eV": {"reaction": "CH3F(g) → CH3F*", "rev-vdW-DF2": -0.17, "r²SCAN+rVV10": -0.18, "optB88-vdW": -0.21, "RPBE": 0.06, "range": "0.27 eV, 174% of their mean size (0.04 eV without RPBE)", "signs": "differ, but only by RPBE's"}, "formation_energy_eV": {"reaction": "CH4(g) + HF(g) → CH3F* + H2(g)", "rev-vdW-DF2": 0.94, "r²SCAN+rVV10": 1.02, "optB88-vdW": 0.86, "RPBE": 1.27, "range": "0.41 eV, 40% of their mean size (0.16 eV without RPBE)", "signs": "agree"}, "desorption": {"about": "Whole, by detailed balance with an ideal gas, assuming that every collision sticks with no barrier, on 15 sites a nm². It may react sooner. The adsorbate's atoms vibrate harmonically on a rigid slab, with imaginary modes and those under 50 cm⁻¹ raised to that, which understates the entropy of what is loosely bound.", "°C": [200, 300, 400], "rev-vdW-DF2_zero_point_change_on_adsorbing_eV": 0.02, "free_energy_of_adsorption_at_10_Pa_eV": {"rev-vdW-DF2": [0.78, 0.96, 1.14], "r²SCAN+rVV10": [0.77, 0.95, 1.13], "optB88-vdW": [0.74, 0.92, 1.1]}, "log10_rate_constant_per_s": {"rev-vdW-DF2": [12.4, 12.5, 12.6], "r²SCAN+rVV10": [12.3, 12.5, 12.5], "optB88-vdW": [12.0, 12.2, 12.3], "range": [0.4, 0.3, 0.3]}, "unbound_at_this_structure_or_too_weakly_bound_for_a_rate_in": ["RPBE"]}, "in_rev-vdW-DF2": {"bonded": "no bond to the slab", "bonds_to_the_slab_Å": "none, and the nearest contact is 3.02 Å", "own_bonds_Å": {"C1–H2": 1.1, "C1–H3": 1.1, "C1–H4": 1.1, "C1–F5": 1.4}, "bader_charge_e": -0.03, "bader_charges_e": {"C1": 0.54, "H2": 0.03, "H3": 0.03, "H4": 0.03, "F5": -0.65}, "work_function_eV": {"clean": 4.74, "with_it": 4.53}, "largest_move_of_a_slab_atom_Å": 0.01, "wavenumbers_cm-1": "12 28 33 54 58 92 987 1150 1151 1425 1434 1436 2937 3015 3033", "structure_Å": "C1 0.00 0.00 3.30; H2 0.11 0.11 4.39; H3 -0.96 0.42 2.96; H4 0.83 0.49 2.78; F5 0.02 -1.37 2.99"}, "run_times": ["a search for a fragment's poses with the learned potential PET-MAD (113 atoms): 359 s on 16 vCPUs (AMD EPYC).", "relaxations with a learned potential, and not DFT (113 atoms): 13 s on one shared H100.", "rev-vdW-DF2 relaxation of a slab, 6 runs (108 to 113 atoms): 33 to 302 s each on 16 vCPUs (AMD EPYC, Intel Xeon).", "rev-vdW-DF2 single point on a slab, with a search for lower electronic states, 3 runs (108 to 113 atoms): 26 to 1,077 s each on 16 vCPUs (AMD EPYC, Intel Xeon).", "r²SCAN+rVV10 single point on a slab, with a search for lower electronic states, 2 runs (108 to 113 atoms): 128 to 242 s each on 16 vCPUs (AMD EPYC, Intel Xeon).", "optB88-vdW single point on a slab, with a search for lower electronic states, 2 runs (108 to 113 atoms): 47 to 52 s each on 16 vCPUs (AMD EPYC).", "RPBE single point on a slab, with a search for lower electronic states, 2 runs (108 to 113 atoms): 45 to 57 s each on 16 vCPUs (AMD EPYC).", "rev-vdW-DF2 force constants of an adsorbate by finite differences in the DFT code (113 atoms): 538 s on 16 vCPUs (AMD EPYC)."]}